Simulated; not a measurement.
{"formula": "ZrNi9Zn2", "space_group": "P4/mmm", "property": "relaxed structure and formation energy", "method": {"name": "r²SCAN", "program": "dft", "known_error": "On magnetic metals in our tests, it missed measured formation enthalpies by 0.08 eV per atom and volumes by 2% on average. Its competing phases and elements may have used any of our builds. Put on one zero, their energies agreed within 0.13 meV per atom in nine of ten, but about one magnetic run in fifty ended in another state."}, "notes": ["A learned potential took the relaxation's first steps, and DFT finished it. No distortion of lower symmetry was looked for, except any that an order of spins or orbitals brings, so the crystal may be unstable against one.", "The hull is built from a list of measured and predicted phases of these elements, in the same method. Most of those were relaxed by a learned potential and then loosely by DFT, which in a few left the potential's cell as it was.", "In our tests the cohesive energies of 22 transition metals missed by 0.4 eV per atom on average, and a compound carries its elements' errors in proportion.", "The states at the Fermi level are averaged over about 0.1 eV.", "A label such as Ni1 counts that element's sites, in the structure's order.", "The formation energy is relative to ω-Zr (lower in r²SCAN than its usual form), ferromagnetic fcc Ni and hcp Zn.", "Our list of phases has no other structure of this formula, so none was compared.", "r²SCAN can give a metal moments that are too large, or that the real one lacks, and can choose the wrong order."], "caution": "Some of these results are doubtful; see the notes after them.", "structure": {"cell": {"a": 3.63, "c": 10.586}, "sites": [["Zr", "1a", 0, 0, 0], ["Ni", "1c", 0.5, 0.5, 0], ["Ni", "2e", 0, 0.5, 0.5], ["Ni", "2h", 0.5, 0.5, 0.3382], ["Ni", "4i", 0, 0.5, 0.1797], ["Zn", "2g", 0, 0, 0.3409]], "relaxed_in": "r²SCAN", "before_relaxation": {"source": "a calculated one from the Alexandria database", "space_group": "P4/mmm", "cell": {"a": 3.671, "c": 10.75}, "sites": [["Zr", "1a", 0, 0, 0], ["Ni", "1c", 0.5, 0.5, 0], ["Ni", "2e", 0, 0.5, 0.5], ["Ni", "2h", 0.5, 0.5, 0.338], ["Ni", "4i", 0, 0.5, 0.1789], ["Zn", "2g", 0, 0, 0.3405]]}}, "values": {"formation_energy_eV_per_atom": -0.207, "energy_above_hull_meV_per_atom": 35, "cohesive_energy_eV_per_atom": 4.42, "band_gap_eV": 0.0, "states_at_fermi_level_per_eV_per_atom": 0.6, "unenhanced_sommerfeld_coefficient_mJ_per_K2_per_mol_of_atoms": 1.42, "density_g_per_cm3": 8.93, "volume_Å3_per_atom": 11.63, "magnetic_order": "ferromagnetic", "kind_of_order_is_decided_in_this_method": false, "net_moment_μB_per_formula_unit": 2.79, "dimensions_of_bonding": 3, "is_polar": false, "nearest_neighbours_Å": {"Ni–Ni": 2.47, "Ni–Zn": 2.48, "Zr–Ni": 2.57}, "neighbours": {"Zr": "12 Ni (4 at 2.57 and 8 at 2.63 Å) [cuboctahedron]", "Ni1": "4 Zr at 2.57 Å and 8 Ni at 2.63 Å [cuboctahedron]", "Ni2": "4 Zn at 2.48 Å and 8 Ni (4 at 2.50 and 4 at 2.57 Å) [cuboctahedron]", "Ni3": "8 Ni (4 at 2.47 and 4 at 2.50 Å) and 4 Zn at 2.57 Å [cuboctahedron]", "Ni4": "8 Ni (2 at 2.47, 4 at 2.57 and 2 at 2.63 Å), 2 Zn at 2.49 Å and 2 Zr at 2.63 Å [cuboctahedron]", "Zn": "12 Ni (4 at 2.48, 4 at 2.49 and 4 at 2.57 Å) [cuboctahedron]"}, "shortest_distances_of_other_pairs_Å": {"Zn–Zn": 3.37, "Zr–Zn": 3.61, "Zr–Zr": 3.63}, "lowest_mixture_of_other_formulas": [{"formula": "ZrNi4Zn", "space_group": "F-43m", "share_of_atoms": 0.5, "formation_energy_eV_per_atom": -0.399, "structure_is_from": "the Materials Project"}, {"formula": "Ni", "share_of_atoms": 0.333}, {"formula": "NiZn", "space_group": "P4/mmm", "share_of_atoms": 0.167, "formation_energy_eV_per_atom": -0.254, "structure_is_from": "the Materials Project"}], "energy_above_that_mixture_meV_per_atom": 35}, "notes_on_the_results": {"notes": ["The relaxed crystal is itself among the listed phases, one from Alexandria.", "The magnetic order is undecided, since the lowest states are too close to rank with confidence."]}, "run_times": {"relaxation_and_ground_state": ["The learned potential PET-OMat, first guess at the structure, which DFT may not use (12 atoms): 12 s on 4 vCPUs (Intel Xeon).", "r²SCAN single point, 15 runs (12 atoms): from 13 s (324 k-points, light settings) to 56 s (324 k-points, spin-polarised, light settings) on 4 vCPUs, summing to 8.2 min.", "r²SCAN single point, 44 runs (spin-polarised): from 10 s (12 atoms, 324 k-points, light settings) to 2.0 min (24 atoms, 192 k-points, light settings) on 16 vCPUs, summing to 21 min.", "r²SCAN relaxation (12 atoms, 256 k-points, spin-polarised, 6 steps): 16 s on 16 vCPUs (Intel Xeon).", "r²SCAN single point (12 atoms, 324 k-points, spin-polarised, light settings): 3.3 min on 4 vCPUs (AMD EPYC).", "r²SCAN single point, 5 runs (spin-polarised, light settings): from 33 s (12 atoms, 324 k-points) to 11 min (24 atoms, 200 k-points) on 16 vCPUs (AMD EPYC), summing to 16 min.", "r²SCAN single point with band energies (12 atoms, 784 k-points, bands at 164 k-points, spin-polarised): 21 s on 16 vCPUs (AMD EPYC).", "Together these used 11 vCPU-hours."]}}